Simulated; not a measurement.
{"what": "The passage of one V atom through graphene with a trivacancy.", "series": ["Metals through graphene with a trivacancy (the metal changes)", "V through openings in graphene (the opening changes)"], "method": "Plane-wave PAW DFT in our DFT code, with a smooth cutoff about 390 eV, Gaussian smearing of 0.05 eV, a dipole correction and a search for lower electronic states at each minimum and top. Structures, and every value that names no other method, are from r²SCAN+rVV10 on a shifted 2×2 k-mesh, at its own lattice constant. The values of HSE06+rVV10, rev-vdW-DF2, RPBE are single points at those structures, and not their own minima or saddles. HSE06's rVV10 has our DFT code's own fitted damping. RPBE has no dispersion. Each value under energies includes the change that r²SCAN+rVV10 gave on a shifted 4×4 k-mesh. The periodic cell is neutral, with one guest, and the sheet free-standing, with no substrate, metal film or field. Energies are static, with no zero-point or thermal terms, and with collinear spin and no spin–orbit coupling.", "search": "The learned potential PET-MAD-S 1.6 proposed the structures: it dropped the atom on up to ten spots of each face (or of one, where they're alike) and put it at 16 random places in the sheet, all within 2.9 Å of the defect's middle. The minima and tops given here were then relaxed in r²SCAN+rVV10, with every atom free and the cell fixed, the tops by a climbing elastic band. The atom was also dropped into the widest channel in r²SCAN+rVV10 itself. The path is the lowest over all those hops, which may be joined through copies by symmetry. Hops that looked far lower than the highest weren't climbed. No path was tried on which the atom stays behind in place of one of the sheet's, so a lower route may exist.", "lab_check": "The barriers are unchecked, as we found no measured one for a metal's passage through a known opening. Against related measurements, mostly on supported sheets or bulk crystals, r²SCAN+rVV10 missed two of our marks. Taking a top under the free atom's energy plus 0.3 eV as passable, it gave 4 of 5 reported outcomes (3 of them inferred with DFT's help), but not the only one that was blocked, Au at bilayer silica. For K on graphene it gave a binding 46% (0.46 eV) stronger, and a height just over 7% lower, than those on graphite, against marks of 25% and 7%. It met our marks on 6 bond lengths in graphene's holes (1.2% off on average; 4 are EXAFS fits of N-doped carbon powders) and on adatoms' sites and magnetism (5 of 6 right, but not Co's site).", "known_errors": "The search can miss a lower path or minimum. A second one, with other random starts and twice the effort, moved 5 of 58 random cases' barriers by over 0.1 eV: one down by 0.4 eV (53%), and four up by 8 to 14%. Another learned potential led DFT to a barrier over 0.1 eV lower in 2 of 27 (by 4 to 5%), and to such a deeper minimum in 1 of 28 (by 7% of its binding). Cells about twice as large moved 10 barriers by 0.05 eV on average (1.5% of their mean, but 45% of the smallest), and their binding energies by up to 7%, though the cases that depend most on the k-mesh weren't among them. In 4 cases VASP, on the same structures, differed by up to 0.02 eV in the barrier (at most 8%) and up to 0.13 eV in the binding energy (29% of that one).", "definitions": "A minimum counts if the guest has pulled none of the sheet's atoms from its place and lies within 3.7 Å of the defect's axis, or else only where no other was found. A landing is the lowest such one that an atom dropped from that side relaxed into, which can lie within the sheet, or at which the proposed paths stopped at over 0.5 Å from the middle on that side, if the way from there has the same top. A barrier is the path's top over that landing, so it leaves out the energy to get away again afterwards. The binding energy is the free atom's and the empty sheet's, less that of the deepest minimum that counts, which needn't lie on the path. A height is over the sheet's middle plane, as that lies about the atom. The solid metal is bcc V.", "empty_sheet": {"cell": "C69", "unstrained_lattice_constant_A": 2.455, "faces_are_alike": true, "widest_straight_channel_radius_to_the_nuclei_A": 1.91, "buckling_A": 0.0, "cell_moment_muB": {"r²SCAN+rVV10": 1.0, "HSE06+rVV10": 1.0, "rev-vdW-DF2": 1.0, "RPBE": 1.0}, "about_the_moments": "On the finer k-mesh r²SCAN+rVV10 gives the cell 0.5 μB, so these moments, and the splitting of any levels, come partly from the coarser one.", "work_function_of_the_upper_face_eV": 4.8, "about": "This is the lowest form that was found from starts near the plain cut. One whose atoms have hopped to other sites could be lower.", "largest_move_as_the_opening_relaxed_A": 0.47}, "free_atom_moment_muB": {"r²SCAN+rVV10": 5.0, "HSE06+rVV10": 5.0, "rev-vdW-DF2": 5.0, "RPBE": 5.0}, "outcome": "From above the atom relaxes as far as it does from below, so no barrier was found on the way in. What holds it back is the depth of its minimum. In r²SCAN+rVV10 the opening holds the atom 6.4 eV more tightly than the perfect sheet does, so getting away costs more than passing.", "energies": {"barrier_from_above_eV": {"r²SCAN+rVV10": 0.0}, "binding_energy_eV": {"r²SCAN+rVV10": 7.5, "HSE06+rVV10": 7.03, "rev-vdW-DF2": 7.71, "RPBE": 6.68}, "deepest_minimum_over_the_solid_metal_eV": {"r²SCAN+rVV10": -2.59}, "deepest_minimum_over_an_adatom_on_the_perfect_sheet_eV": {"r²SCAN+rVV10": -6.42, "HSE06+rVV10": -6.27, "rev-vdW-DF2": -6.44, "RPBE": -6.03}}, "agreement": {"binding_energy": "The 4 functionals span 1.03 eV (14% of r²SCAN+rVV10's value), and agree on the sign."}, "landing_from_above": {"height_A": -0.0, "nearest_neighbours_A": {"C": [1.94, 1.94, 2.05, 2.14, 2.49]}, "guest_hirshfeld_moment_muB": 1.35, "guest_bader_charge_e": 1.47, "sheet_bonds_opened": ["C–C from 1.81 to 2.40 Å", "C–C from 1.84 to 2.41 Å"], "largest_move_of_a_sheet_atom_A": 0.42, "cell_moment_muB": {"r²SCAN+rVV10": 1.0, "HSE06+rVV10": 1.0, "rev-vdW-DF2": 1.0, "RPBE": 1.0}, "work_function_of_the_upper_face_eV": 4.36}, "structures": {"about": "Cartesian positions in Å, from r²SCAN+rVV10, of the guest and of 24 of the sheet's atoms about its way.", "cell": [[14.728, 0.0, 0.0], [-7.364, 12.755, 0.0], [0.0, 0.0, 14.0]], "empty": ["C -1.23 2.19 0.00", "C 0.00 1.60 0.00", "C -1.24 3.63 0.00", "C 2.44 -4.03 0.00", "C 1.39 -1.63 0.00", "C 2.46 -2.60 0.00", "C 2.37 -0.11 0.00", "C 3.69 -0.62 0.00", "C 1.23 2.19 0.00", "C 2.40 1.37 0.00", "C 1.24 3.63 0.00", "C 3.74 -2.02 0.00", "C 3.64 2.16 0.00", "C -3.69 -0.61 0.00", "C -2.44 -4.03 0.00", "C -1.20 -4.69 0.00", "C -3.74 -2.02 0.00", "C -2.46 -2.60 0.00", "C -2.38 -0.10 0.00", "C -3.65 2.17 0.00", "C -2.40 1.37 0.00", "C 0.00 -3.87 0.00", "C -1.38 -1.64 0.00", "C 0.00 -2.23 0.00"], "landing_from_above": ["V 0.00 -0.51 0.00", "C -1.20 2.27 0.00", "C 0.00 1.54 0.00", "C -1.22 3.69 0.00", "C 2.46 -4.11 0.01", "C 1.26 -1.99 0.01", "C 2.47 -2.68 0.01", "C 2.41 0.12 -0.01", "C 3.63 -0.56 0.00", "C 1.20 2.27 0.00", "C 2.43 1.53 0.00", "C 1.22 3.68 0.00", "C 3.69 -1.99 0.00", "C 3.67 2.25 0.00", "C -3.63 -0.56 0.00", "C -2.46 -4.11 -0.01", "C -1.23 -4.81 0.00", "C -3.69 -1.99 0.00", "C -2.47 -2.69 -0.01", "C -2.41 0.13 0.01", "C -3.67 2.25 0.00", "C -2.43 1.53 0.00", "C 0.00 -4.10 0.00", "C -1.26 -1.99 -0.01", "C 0.00 -2.65 0.00"]}, "run_times": ["relaxation with r²SCAN+rVV10 in our DFT code (2 atoms): 4 s on 8 vCPUs (AMD EPYC).", "starting structures, relaxed by the learned potential PET-MAD-S 1.6 (69 atoms): 50 s on 4 vCPUs (AMD EPYC).", "r²SCAN+rVV10 relaxations in our DFT code, with searches for lower electronic states, 23 runs (69 to 70 atoms): 84 to 1,137 s each on 16 vCPUs (AMD EPYC, Intel Xeon).", "a search for resting places and paths, by the learned potential PET-MAD-S 1.6 (70 atoms): 134 s on 8 vCPUs (AMD EPYC).", "single points in our DFT code, with searches for lower electronic states, by r²SCAN+rVV10, rev-vdW-DF2, RPBE, 3 runs (1 to 70 atoms): 222 to 450 s each on 16 vCPUs (AMD EPYC, Intel Xeon).", "HSE06+rVV10 single point in our DFT code, started from r²SCAN+rVV10's, with searches for lower electronic states (70 atoms): 30 s on one H100.", "HSE06+rVV10 single point in our DFT code, started from r²SCAN+rVV10's, with searches for lower electronic states, 2 runs (1 to 69 atoms): 19 to 24 s each on one H200.", "r²SCAN+rVV10 relaxation of the solid metal in our DFT code (1 atoms): 21 s on 8 vCPUs (AMD EPYC)."]}